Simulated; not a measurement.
{"formula": "Pb7SnTe8", "space_group": "Fm-3m", "property": "a calculation that gave no result", "of": {"calculation": "a search for hops in a learned potential", "settings": {"ion": "Sn", "by": "vacancy"}}, "method": {"name": "a search for hops in a learned potential, for the crystal as relaxed in r²SCAN+rVV10", "program": "UPET 0.3.1, and the DFT code"}, "notes": ["The remaining notes are on the crystal's structure and ground state.", "Without spin–orbit coupling, the gap in r²SCAN+rVV10 of a compound of Pb, Bi or Po can be far wider than the real one, as it is in PbTe and Bi₂Te₃.", "With spin–orbit coupling a gap in r²SCAN+rVV10 is usually too narrow, so it needn't be nearer the real one than the gap without."], "structure": {"cell": {"a": 12.943}, "sites": [["Pb", "4a", 0, 0, 0], ["Pb", "24d", 0, 0.25, 0.25], ["Sn", "4b", 0.5, 0.5, 0.5], ["Te", "8c", 0.25, 0.25, 0.25], ["Te", "24e", 0.2527, 0, 0]], "relaxed_in": "r²SCAN+rVV10", "starting_structure": "an ordered model of a disordered alloy, made by putting other elements into a structure from the Materials Project or the Crystallography Open Database and relaxing it with the learned potential PET-OMat"}, "ground_state": {"method": "r²SCAN+rVV10", "program": "dft", "energy_above_hull_meV_per_atom": 2, "magnetic_order": "none"}, "notes_on_the_results": {"notes": ["No barrier is given for Sn by vacancies, since the search in the learned potential failed to reach the saddle of a hop that may decide the barrier, and a second search, in PET-OMat, gave no sound path either. So DFT had no sound path to calculate. The search ran in the learned potential PET-MAD, in a supercell of 64 atoms that repeats every 12.9 Å, with the crystal's lattice held. The potential has no notion of charge. Halfway along, and roughly relaxed by the potential in the smaller cell, one hop whose saddle wasn't reached lies at 2.28 eV (though its saddle is probably over 2.54). The search broke down there, so that is no result. Its band had its highest image at 3.30 eV when given up, which is no result either. The search was then repeated with PET-OMat as the potential. Halfway along, and roughly relaxed by the potential in the smaller cell, one hop whose saddle wasn't reached lies at 1.88 eV. The search broke down there, so that is no result. Its band had its highest image at 3.68 eV when given up, which is no result either. Every barrier, place, length and energy here, but the perfect crystal's, comes from structures that the learned potential relaxed and DFT didn't. Fixed settings of the search for hops, unless a run says otherwise: BFGS relaxes the defect's forms to 0.015 eV/Å or for 150 steps, whichever comes first. A band starts with 5 to 9 images between its ends, and has springs of 1 eV/Å² and the improved tangent. FIRE moves it to 0.3 eV/Å or for 25 steps, and then, with its top image climbing and looser limits for the others, to 0.04 eV/Å or for 80 steps. A band that passes a resting place is split there. A top image that hasn't settled is then moved on its own, by BFGS. A hop is given up if its ends relax to other places, if over 0.12 eV/Å is left on its top image, or if an atom jumps over 2.2 Å between images. In a larger cell BFGS relaxes each form and saddle to 0.01 eV/Å or for 110 steps, with a saddle kept from moving along its band. Any band still running 120 minutes into the search is stopped, and so is any relaxation at 180 minutes. Within one search, any second potential only recalculates the energies, with no atom moved, and its figures aren't given here."]}, "run_times": {"this_calculation": ["The learned potential PET-MAD, relaxations and nudged elastic bands for a vacancy's hops (63 atoms, minima and saddles relaxed again with 255 atoms): 3.3 min on 16 vCPUs (AMD EPYC).", "The learned potential PET-OMat, relaxations and nudged elastic bands for a vacancy's hops (63 atoms, minima and saddles relaxed again with 255 atoms): 3.6 min on 16 vCPUs (AMD EPYC).", "Together these used 1.9 vCPU-hours."]}}